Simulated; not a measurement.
{"formula": "Pd", "space_group": "Fm-3m", "property": "relaxed structure and ground state", "method": {"name": "AM05", "program": "VASP 6.6.1", "in_general": "The crystal is relaxed with density functional theory in VASP, a plane-wave PAW code, using AM05, a GGA functional, with spin. DFT starts from a learned potential's guess (PET-MAD or PET-OMat) where that lies near the starting structure, and from the starting structure too where the guess goes far. A few collinear magnetic orders are tried wherever a moment survives, and the relaxation keeps the starting symmetry unless such an order lowers it. All this is at 0 K, for perfectly ordered crystals, without zero-point energy, spin–orbit coupling, a Hubbard U or long-range dispersion forces. VASP gives the energies, forces and stresses, and our own optimiser moves the atoms and the cell, with the stress corrected for the finite cutoff."}, "values": {"volume_Å3_per_atom": 14.5, "density_g_per_cm3": 12.19, "formation_energy_eV_per_atom": 0.0, "band_gap_eV": 0.0, "magnetic_order": "none"}, "structure": {"cell": {"a": 3.871}, "sites": [["Pd", "4a", 0, 0, 0]], "relaxed_in": "AM05", "starting_structure": "a measured one from the Crystallography Open Database", "before_relaxation": {"space_group": "Fm-3m", "cell": {"a": 3.893}, "sites": [["Pd", "4a", 0, 0, 0]]}}, "measured": ["Measured at an unlisted temperature: a = 3.890 Å (Wyckoff, Crystal Structures, volume 1, 1963; COD 9008478). The relaxed volume is 1.5% smaller.", "The calculation began from the structure of COD 9009820 (Ellner, Journal of the Less Common Metals, 1981, doi:10.1016/0022-5088(81)90140-5)."], "notes_on_the_results": {"notes": ["Relaxed Pd: space group Fm-3m, 1 atom in the primitive cell, 14.50 Å³ per atom, 12.19 g/cm³", "Neighbours: Pd has 12 Pd at 2.74 Å [cuboctahedron].", "Formation energy: 0.000 eV per atom, from fcc Pd (space group Fm-3m).", "Magnetism: no moments.", "This is the lowest state found from four collinear starts. On the structure relaxed from parallel spins, rougher runs with fewer k-points give the states these energies in meV per Pd: parallel (0.3 μB on Pd), −3.2; no moments, 0. With each relaxed and with the full k-points, none of them keeps its moments.", "Band gap (AM05): none, so it is a metal. The density of states at the Fermi level, averaged over about 0.1 eV, is 2.47 per eV per atom."]}, "run_times": {"this_calculation": ["VASP, AM05 single point, 5 runs (light settings): from 5 s (1 atom, 14×14×14 k-mesh) to 19 s (2 atoms, 1,372 k-points, spin-polarised) on 16 vCPUs, summing to 61 s.", "The learned potential PET-OMat, finite-difference Hessian to precondition DFT's relaxation, 5 runs (1 atom): 6 to 13 s each on 4 vCPUs (AMD EPYC), summing to 42 s.", "VASP, AM05 relaxation, 5 runs (1 atom, 3 steps): from 20 s (15×15×15 k-mesh, spin-polarised) to 40 s (19×19×19 k-mesh, spin-polarised) on 16 vCPUs, summing to 2.5 min.", "VASP, AM05 single point with band energies (1 atom, 14×14×14 k-mesh, bands at 232 k-points): 13 s on 16 vCPUs (Intel Xeon).", "Together these used 62 vCPU-minutes."]}}